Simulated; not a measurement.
{"formula": "MgZrAu2Zn2", "space_group": "P-3m1", "property": "optical response and colour of a metal", "method": {"name": "r²SCAN", "program": "dft", "known_error": "In our tests on 21 metals, its reflectance near 633 nm missed the measured one by 4 percentage points in the median, but by 19 to 28 in copper, TiN and AuAl₂, and in an earlier test by 38 in VN."}, "notes": ["The spectrum is that of independent particles, without local fields or spin–orbit coupling. The free electrons' damping isn't calculated, but taken as 0.1 eV. The transitions between bands are smeared by 0.1 eV, and their lifetimes, which would smooth peaks and dips, are left out.", "A reflectance is a flat surface's at normal incidence, and the colour is that of its mirror reflection in daylight. They and ε are means over polarisations. The film is free-standing and has that mean ε, and the sunlight is AM1.5G. The sphere is far smaller than the wavelength, and a value for a range is a mean over photon energy. The dip is the lowest clear local minimum from 390 to 750 nm, and its place is only rough.", "r²SCAN puts the filled d bands of Au too high, so any transitions from them begin too low, in a true metal by some tenths of an eV.", "The lowest plasmon is taken as the first energy at which ε₁ rises through zero with an ε₂ under 2, or under 5 if that zero is sharp. The strongest peak of energy loss can lie far higher. Over 8 eV ε₁ often grazes zero, so the plasmon can be many eV wide, and another zero could have counted. Its energy hasn't been tested against measurement."], "structure": {"cell": {"a": 4.446, "c": 6.163}, "sites": [["Mg", "1a", 0, 0, 0], ["Zr", "1b", 0, 0, 0.5], ["Au", "2d", "1/3", "2/3", 0.256], ["Zn", "2d", "1/3", "2/3", 0.7568]], "relaxed_in": "r²SCAN", "starting_structure": "a calculated one from the Alexandria database"}, "values": {"unscreened_plasma_energy_of_free_electrons_eV": 5.32, "least_unscreened_plasma_energy_over_polarisations_eV": 5.23, "polarisation_of_plasmon_and_onset": "none, as they are those of the mean ε", "lowest_plasmon_eV": 12.04, "interband_onset_eV": null, "reflectance_percent": {"450 nm": 50, "550 nm": 46, "633 nm": 51, "650 nm": 52}, "permittivity_at_633_nm": {"ε1": 0.55, "ε2": 15}, "dip_in_reflectance": {"wavelength_nm": 560, "reflectance_percent": 45}, "interband_ε2": {"0.5 eV": 70, "0.75 eV": 33, "1 eV": 18, "1.25 eV": 11, "1.5 eV": 10, "2 eV": 14, "3 eV": 10, "5 eV": 8.1}, "colour_CIELAB": {"L*": 74, "a*": 2, "b*": -2, "C*": 3}, "sunlight_absorbed_by_an_opaque_piece_percent": 40, "daylight_through_a_10_nm_film_percent": 29, "width_of_hyperbolic_range_eV": 0.0, "absorption_of_a_small_sphere_in_water_um2_per_um3": {"400 to 700 nm": 19, "700 to 1350 nm": 8.0}, "mean_interband_ε2_from_800_to_2500_nm": 24}, "ground_state": {"method": "r²SCAN", "program": "dft", "energy_above_hull_meV_per_atom": 20, "magnetic_order": "none"}, "notes_on_the_results": {"notes": ["The free electrons' plasma energy is 5.32 eV (5.2 across c and 5.5 along c). The mean ε₁ first rises through zero at 1.68 eV, but with an ε₂ of 13 that is too damped to count as a plasmon. The lowest zero that is sharp, or has little loss, is the plasmon at 12.04 eV.", "Up to 8 eV, the mean ε₂ of the transitions between bands has local peaks of 16 at 2.4 eV and 13 at 4.3 eV. It is already over 1 at 0.3 eV, the lowest energy that is looked at, so no onset is given. A clear window, in which it stays under 1 just above the plasmon, is looked for only where the plasmon lies under 5 eV.", "At 633 nm, by axis, ε is −3.5 + 11i across c and 8.6 + 22i along c.", "Between 0.5 and 5 eV, a small sphere of it in water absorbs with its most prominent peak at 2.08 eV, where its cross-section for each volume is 17 μm² per μm³ and ε is −1.2 + 9.5i for the polarisation that absorbs most. By 5 eV that cross-section has risen further, to 65. The sphere's plasmon needs ε₁ near −3.5 and a small ε₂.", "From 2.98 eV to 4.09 eV, ε₁ is negative for one polarisation and positive for another, and that is the widest of several such stretches. But to count as hyperbolic it has to be larger in size than ε₂ in both, and no such range is 0.05 eV wide. Within that stretch it comes nearest at 3.48 eV, where ε is 5.0 + 9.7i across c and −4.8 + 8.4i along c."]}, "run_times": {"this_property": ["r²SCAN single point with independent-particle optics (6 atoms, 700 k-points, 81 bands, k·p interpolation between the k-points): 52 s on 4 vCPUs (AMD EPYC)."]}}